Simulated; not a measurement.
{"what": "The passage of one Ta atom through monolayer 1H-MoTe₂ with one Mo vacancy.", "series": ["Metals through monolayer 1H-MoTe₂ with one Mo vacancy (the metal changes)", "Ta through openings in monolayer 1H-MoTe₂ (the opening changes)", "Ta through sheets with one metal vacancy (the sheet changes)"], "method": "Plane-wave PAW DFT in our DFT code, with a smooth cutoff about 450 eV, Gaussian smearing of 0.01 eV, a dipole correction and a search for lower electronic states at each minimum and top. Structures, and every value that names no other method, are from r²SCAN+rVV10 on Γ alone, at its own lattice constant. The values of HSE06+rVV10, rev-vdW-DF2, RPBE are single points at those structures, and not their own minima or saddles. HSE06's rVV10 has our DFT code's own fitted damping. RPBE has no dispersion. VASP 6.6.1 repeated r²SCAN+rVV10's single points with its own PAW datasets, at 600 eV. Each value under energies includes the change that r²SCAN+rVV10 gave on a Γ-centred 3×3 k-mesh. The periodic cell is neutral, with one guest, and the sheet free-standing, with no substrate, metal film or field. Energies are static, with no zero-point or thermal terms, and with collinear spin and no spin–orbit coupling.", "search": "The learned potential PET-MAD-S 1.6 proposed the structures: it dropped the atom on up to ten spots of each face (or of one, where they're alike) and put it at 16 random places in the sheet, all within 2.6 Å of the defect's middle. The minima and tops given here were then relaxed in r²SCAN+rVV10, with every atom free and the cell fixed, the tops by a climbing elastic band. The atom was also dropped into the widest channel, and straight over the potential's best landing, in r²SCAN+rVV10 itself. The path is the lowest over all those hops, which may be joined through copies by symmetry. Hops that looked far lower than the highest weren't climbed. No path was tried on which the atom stays behind in place of one of the sheet's, so a lower route may exist.", "lab_check": "The barriers are unchecked, as we found no measured one for a metal's passage through a known opening. Against related measurements, mostly on supported sheets or bulk crystals, r²SCAN+rVV10 missed two of our marks. Taking a top under the free atom's energy plus 0.3 eV as passable, it gave 4 of 5 reported outcomes (3 of them inferred with DFT's help), but not the only one that was blocked, Au at bilayer silica. For K on graphene it gave a binding 46% (0.46 eV) stronger, and a height just over 7% lower, than those on graphite, against marks of 25% and 7%. It met our marks on 6 bond lengths in graphene's holes (1.2% off on average; 4 are EXAFS fits of N-doped carbon powders) and on adatoms' sites and magnetism (5 of 6 right, but not Co's site).", "known_errors": "The search can miss a lower path or minimum. A second one, with other random starts and twice the effort, moved 5 of 58 random cases' barriers by over 0.1 eV: one down by 0.4 eV (53%), and four up by 8 to 14%. Another learned potential led DFT to a barrier over 0.1 eV lower in 2 of 27 (by 4 to 5%), and to such a deeper minimum in 1 of 28 (by 7% of its binding). Cells about twice as large moved 10 barriers by 0.05 eV on average (1.5% of their mean, but 45% of the smallest), and their binding energies by up to 7%, though the cases that depend most on the k-mesh weren't among them. In 4 cases VASP, on the same structures, differed by up to 0.02 eV in the barrier (at most 8%) and up to 0.13 eV in the binding energy (29% of that one).", "definitions": "A minimum counts if the guest has pulled none of the sheet's atoms from its place and lies within 3.4 Å of the defect's axis, or else only where no other was found. A landing is the lowest such one that an atom dropped from that side relaxed into, which can lie within the sheet, or at which the proposed paths stopped at over 2.3 Å from the middle on that side, if the way from there has the same top. A barrier is the path's top over that landing, so it leaves out the energy to get away again afterwards. The binding energy is the free atom's and the empty sheet's, less that of the deepest minimum that counts, which needn't lie on the path. A height is over the sheet's middle plane, as that lies about the atom. The solid metal is bcc Ta.", "empty_sheet": {"cell": "Te42Mo20", "unstrained_lattice_constant_A": 3.54, "faces_are_alike": true, "widest_straight_channel_radius_to_the_nuclei_A": 2.06, "cell_moment_muB": {"r²SCAN+rVV10": 4.0, "HSE06+rVV10": 4.0, "rev-vdW-DF2": 4.0, "RPBE": 4.0, "r²SCAN+rVV10 in VASP": 4.0}, "highest_filled_and_lowest_empty_level_from_the_upper_vacuum_eV": {"r²SCAN+rVV10": [-4.87, -4.43], "HSE06+rVV10": [-5.09, -4.28]}, "about": "This is the lowest form that was found from starts near the plain cut. One whose atoms have hopped to other sites could be lower.", "largest_move_as_the_opening_relaxed_A": 0.32}, "free_atom_moment_muB": {"r²SCAN+rVV10": 3.0, "HSE06+rVV10": 3.0, "rev-vdW-DF2": 3.0, "RPBE": 3.0, "r²SCAN+rVV10 in VASP": 3.0}, "outcome": "A trap lies on the path, out of which the atom has to climb about 7.5 eV in r²SCAN+rVV10, more than the barrier from above. In r²SCAN+rVV10 the opening holds the atom 9.9 eV more tightly than the perfect sheet does, so getting away costs more than passing.", "energies": {"barrier_from_above_eV": {"r²SCAN+rVV10": 0.11, "HSE06+rVV10": 0.01, "rev-vdW-DF2": 0.09, "RPBE": 0.12}, "binding_energy_eV": {"r²SCAN+rVV10": 12.31, "HSE06+rVV10": 12.65, "rev-vdW-DF2": 12.1, "RPBE": 11.25, "r²SCAN+rVV10 in VASP": 12.21}, "top_over_the_free_atom_eV": {"r²SCAN+rVV10": -4.84, "HSE06+rVV10": -4.94, "rev-vdW-DF2": -4.77, "RPBE": -4.02}, "top_over_the_deepest_minimum_eV": {"r²SCAN+rVV10": 7.47, "HSE06+rVV10": 7.71, "rev-vdW-DF2": 7.34, "RPBE": 7.23}, "deepest_minimum_over_the_solid_metal_eV": {"r²SCAN+rVV10": -4.0}, "top_over_the_solid_metal_eV": {"r²SCAN+rVV10": 3.47}, "deepest_minimum_over_an_adatom_on_the_perfect_sheet_eV": {"r²SCAN+rVV10": -9.86, "HSE06+rVV10": -10.24, "rev-vdW-DF2": -9.87, "RPBE": -9.58}, "top_over_an_adatom_on_the_perfect_sheet_eV": {"r²SCAN+rVV10": -2.39, "HSE06+rVV10": -2.53, "rev-vdW-DF2": -2.54, "RPBE": -2.35}}, "agreement": {"barrier_from_above": "The 4 functionals span 0.11 eV (100% of r²SCAN+rVV10's value), and agree on the sign.", "binding_energy": "The 4 functionals span 1.40 eV (11% of r²SCAN+rVV10's value), and agree on the sign.", "top_over_the_free_atom": "The 4 functionals span 0.92 eV (19% of r²SCAN+rVV10's value), and agree on the sign."}, "landing_from_above": {"height_A": 2.74, "nearest_neighbours_A": {"Te": [2.58, 2.58, 2.58]}, "guest_hirshfeld_moment_muB": 1.69, "guest_bader_charge_e": 1.0, "largest_move_of_a_sheet_atom_A": 0.64, "cell_moment_muB": {"r²SCAN+rVV10": 3.0, "HSE06+rVV10": 3.0, "rev-vdW-DF2": 3.0, "RPBE": 3.0, "r²SCAN+rVV10 in VASP": 3.0}, "highest_filled_and_lowest_empty_level_from_the_upper_vacuum_eV": {"r²SCAN+rVV10": [-4.72, -4.28], "HSE06+rVV10": [-5.01, -4.21]}}, "deepest_minimum": {"height_A": -0.0, "nearest_neighbours_A": {"Te": [2.75, 2.75, 2.77, 2.77, 2.77, 2.77]}, "guest_hirshfeld_moment_muB": 0.07, "guest_bader_charge_e": 1.31, "largest_move_of_a_sheet_atom_A": 0.35, "cell_moment_muB": {"r²SCAN+rVV10": 1.0, "HSE06+rVV10": 1.0, "rev-vdW-DF2": 1.0, "RPBE": 1.0, "r²SCAN+rVV10 in VASP": 1.0}, "highest_filled_and_lowest_empty_level_from_the_upper_vacuum_eV": {"r²SCAN+rVV10": [-5.05, -4.87], "HSE06+rVV10": [-5.3, -4.81]}}, "top_of_the_path": {"height_A": 2.2, "nearest_neighbours_A": {"Te": [2.58, 2.59, 2.59]}, "guest_hirshfeld_moment_muB": 1.62, "guest_bader_charge_e": 1.06, "largest_move_of_a_sheet_atom_A": 0.84, "cell_moment_muB": {"r²SCAN+rVV10": 3.0, "HSE06+rVV10": 3.0, "rev-vdW-DF2": 3.0, "RPBE": 3.0}, "highest_filled_and_lowest_empty_level_from_the_upper_vacuum_eV": {"r²SCAN+rVV10": [-4.57, -4.27], "HSE06+rVV10": [-4.83, -4.2]}, "energy_of_bending_the_sheet_alone_eV": 1.44}, "path": {"about": "From above to below, in r²SCAN+rVV10, without the finer mesh. Energies count from the landing from above, and the images' include the smearing's entropy.", "steps": [{"minimum_eV": 0.0, "height_A": 2.74, "nearest_neighbours_A": {"Te": [2.58, 2.58, 2.58]}}, {"hop": "climbed", "top_eV": 0.11, "images_height_A": [2.74, 2.2, 1.52, 0.85, 0.36, 0.13, -0.0], "images_eV": [0.0, 0.11, -0.78, -4.17, -6.33, -7.12, -7.36], "images_cell_moment_muB": [3.0, 3.0, 1.0, 1.0, 1.0, 1.0, 1.0]}, {"minimum_eV": -7.36, "height_A": -0.0, "nearest_neighbours_A": {"Te": [2.75, 2.75, 2.77, 2.77, 2.77, 2.77]}}, {"hop": "a copy of another by symmetry", "top_eV": 0.11, "images_height_A": [0.0, -0.13, -0.36, -0.85, -1.52, -2.2, -2.74], "images_eV": [-7.36, -7.12, -6.33, -4.17, -0.78, 0.11, 0.0], "images_cell_moment_muB": [1.0, 1.0, 1.0, 1.0, 1.0, 3.0, 3.0]}, {"minimum_eV": 0.0, "height_A": -2.74, "nearest_neighbours_A": {"Te": [2.58, 2.58, 2.58]}}], "crosses_this_far_from_the_axis_A": 0.0}, "structures": {"about": "Cartesian positions in Å, from r²SCAN+rVV10, of the guest and of 24 of the sheet's atoms about its way.", "cell": [[15.928, 3.065, 0.0], [-10.619, 12.261, 0.0], [0.0, 0.0, 18.0]], "empty": ["Te 1.80 -1.00 1.67", "Te 1.80 -1.00 -1.67", "Mo -1.86 3.22 0.00", "Te 0.00 1.91 1.51", "Te 0.00 1.90 -1.51", "Te -1.76 5.14 1.86", "Te -1.76 5.14 -1.86", "Mo 3.71 -0.03 0.00", "Mo 1.85 3.23 0.00", "Te 3.54 2.03 1.79", "Te 3.54 2.03 -1.79", "Te -3.57 -4.09 1.83", "Te -3.57 -4.09 -1.83", "Mo -1.83 -3.14 0.00", "Te 0.00 -4.06 1.80", "Te 0.00 -4.06 -1.80", "Mo -3.72 -0.03 0.00", "Te -1.80 -1.00 1.67", "Te -1.80 -1.00 -1.67", "Te -3.55 2.03 1.79", "Te -3.55 2.03 -1.79", "Mo 1.83 -3.14 0.00", "Te 3.58 -4.09 1.83", "Te 3.57 -4.09 -1.83"], "landing_from_above": ["Ta 0.04 -0.03 2.91", "Te 2.17 -1.24 2.10", "Te 1.68 -0.96 -1.50", "Mo -1.87 3.16 0.01", "Te -0.03 2.37 1.95", "Te -0.01 1.97 -1.56", "Te -1.81 5.20 1.79", "Te -1.77 5.11 -1.85", "Mo 3.67 -0.03 0.05", "Mo 1.82 3.18 0.03", "Te 3.57 2.06 1.80", "Te 3.50 2.01 -1.77", "Te -3.61 -4.17 1.81", "Te -3.53 -4.09 -1.84", "Mo -1.83 -3.17 0.04", "Te 0.01 -4.12 1.81", "Te 0.02 -4.04 -1.76", "Mo -3.67 0.03 0.01", "Te -2.08 -1.17 1.97", "Te -1.70 -0.98 -1.54", "Te -3.59 2.07 1.80", "Te -3.53 2.03 -1.83", "Mo 1.86 -3.15 0.06", "Te 3.64 -4.19 1.81", "Te 3.54 -4.08 -1.82"], "deepest_minimum": ["Ta -0.04 -0.02 0.00", "Te 1.80 -1.04 1.81", "Te 1.80 -1.04 -1.81", "Mo -1.80 3.09 0.00", "Te 0.00 2.08 1.81", "Te 0.00 2.08 -1.81", "Te -1.78 5.12 1.80", "Te -1.78 5.12 -1.80", "Mo 3.60 -0.03 0.00", "Mo 1.77 3.13 0.00", "Te 3.53 2.04 1.78", "Te 3.53 2.04 -1.78", "Te -3.54 -4.09 1.79", "Te -3.54 -4.09 -1.79", "Mo -1.77 -3.07 0.00", "Te 0.00 -4.09 1.80", "Te 0.00 -4.09 -1.80", "Mo -3.54 0.00 0.00", "Te -1.81 -1.04 1.84", "Te -1.81 -1.04 -1.84", "Te -3.54 2.04 1.80", "Te -3.54 2.04 -1.80", "Mo 1.77 -3.10 0.00", "Te 3.55 -4.10 1.80", "Te 3.55 -4.10 -1.80"], "top_of_the_path": ["Ta 0.00 -0.01 2.40", "Te 2.23 -1.28 2.09", "Te 1.70 -0.97 -1.53", "Mo -1.85 3.16 0.06", "Te 0.01 2.56 2.04", "Te 0.01 1.96 -1.50", "Te -1.83 5.24 1.80", "Te -1.77 5.09 -1.83", "Mo 3.68 -0.01 0.05", "Mo 1.83 3.22 0.06", "Te 3.59 2.07 1.81", "Te 3.49 2.02 -1.76", "Te -3.65 -4.22 1.81", "Te -3.54 -4.10 -1.84", "Mo -1.86 -3.20 0.06", "Te 0.02 -4.14 1.81", "Te 0.01 -4.02 -1.76", "Mo -3.67 0.01 0.06", "Te -2.22 -1.29 2.04", "Te -1.70 -1.00 -1.49", "Te -3.60 2.07 1.83", "Te -3.49 2.01 -1.78", "Mo 1.86 -3.17 0.06", "Te 3.65 -4.21 1.80", "Te 3.54 -4.08 -1.83"]}, "run_times": ["relaxation with r²SCAN+rVV10 in our DFT code (3 atoms): 9 s on 8 vCPUs (AMD EPYC).", "starting structures, relaxed by the learned potential PET-MAD-S 1.6 (62 atoms): 40 s on 4 vCPUs (AMD EPYC).", "r²SCAN+rVV10 relaxations in our DFT code, with searches for lower electronic states, 26 runs (62 to 63 atoms): 266 to 4,827 s each on 16 vCPUs (AMD EPYC, Intel Xeon).", "a search for resting places and paths, by the learned potential PET-MAD-S 1.6 (63 atoms): 110 s on 8 vCPUs (Intel Xeon).", "r²SCAN+rVV10 climbing elastic band in our DFT code, with a search for lower electronic states at its top (63 atoms): 3,238 s on 16 vCPUs (Intel Xeon).", "single points in our DFT code, with searches for lower electronic states, by r²SCAN+rVV10, rev-vdW-DF2, RPBE, 5 runs (1 to 63 atoms): 84 to 5,718 s each on 16 vCPUs (AMD EPYC, Intel Xeon).", "HSE06+rVV10 single point in our DFT code, started from r²SCAN+rVV10's, with searches for lower electronic states, 3 runs (63 atoms): 50 to 116 s each on one H100.", "single points in our DFT code, with searches for lower electronic states, by r²SCAN+rVV10 (62 atoms): 929 s on 16 vCPUs (Intel Xeon).", "HSE06+rVV10 single point in our DFT code, started from r²SCAN+rVV10's, with searches for lower electronic states, 2 runs (1 to 62 atoms): 16 to 86 s each on one H200.", "r²SCAN+rVV10 relaxation of the solid metal in our DFT code (1 atoms): 20 s on 8 vCPUs (AMD EPYC)."]}